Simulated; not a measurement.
{"formula": "Cu2AlBSe4", "space_group": "I-4", "property": "lattice thermal conductivity", "of": {"temperature_K": 300}, "method": {"name": "the phonons' Boltzmann equation with three-phonon, four-phonon and isotope scattering, and wave-like tunnelling between branches, on forces from r²SCAN", "program": "The DFT code, phono3py 4.13 and FourPhonon 1.3, with our own scripts for the force constants", "known_error": "In our test of r²SCAN near 300 K on 44 crystals that are bonded in three dimensions, it lay typically 13% above single crystals' measured values and 50% above polycrystals', and one in ten was off by a factor of 2."}, "notes": ["The crystal is taken as perfectly ordered, and any mixing of its elements on one kind of site, as in a solid solution, would usually lower the conductivity, and greatly if their masses differ widely.", "The conductivity is a mean over directions, for the perfect lattice as it is at 0 K, whether or not that survives to this temperature.", "The force constants were fitted to the forces in 178 randomly displaced supercells, with Born charges found by perturbation theory with r²SCAN.", "The strongest bonds set the cubic forces' share, which says little of a loosely held atom.", "The carriers' medians are weighted by the heat that each mode carries, and that of the free path needn't be the product of the other two. These medians follow whichever modes still carry the heat, so more scattering can raise them.", "Branches are counted from the lowest at each wavevector.", "The phonons' mesh has 1,210 wavevectors, and a listed mode's share of the heat is that of all its equivalent wavevectors together. The modes nearest Γ also stand for the longer waves that the mesh misses, so their shares, and those of the lowest frequencies, depend on the mesh.", "Tunnelling between branches is in the conductivity, and is left out of the shares of the heat and of the medians.", "The grains' walls are taken to scatter every phonon. The values by axis within one grain have the bulk crystal's tunnelling.", "An element's sites are numbered in the order in which the structure lists them.", "Wavevectors q are in the reciprocal axes of the conventional cell.", "The remaining notes are on the crystal's structure and ground state.", "r²SCAN puts Cu's and Ag's filled d levels too high, so such a compound's gap is typically 0.6 to 1.1 eV too narrow, and can close."], "values": {"conductivity_W_per_m_K": 5.0, "conductivity_by_axis_W_per_m_K": {"a": 4.9, "b": 4.9, "c": 5.3}, "isotopically_pure_conductivity_W_per_m_K": 5.1, "conductivity_in_100_nm_grains_W_per_m_K": 2.4, "conductivity_by_axis_within_one_100_nm_grain_W_per_m_K": {"a": 2.4, "b": 2.4, "c": 2.3}, "frequency_below_which_heat_is_carried_in_100_nm_grains_cm-1": {"50%": 50, "90%": 125}, "percent_of_heat_by_the_lowest_three_branches_in_100_nm_grains": 80, "lattice_thermal_diffusivity_mm2_per_s": 2.6, "isochoric_heat_capacity_MJ_per_m3_K": 1.91, "heat_carriers": {"median_free_path_nm": 110, "median_speed_km_per_s": 2.5, "median_lifetime_ps": 38, "percent_of_heat_capacity_that_carries_half_the_heat": 0.4}, "frequency_below_which_heat_is_carried_cm-1": {"50%": 37, "90%": 73}, "percent_of_heat_by_frequency_cm-1": {"0 to 20": 20, "20 to 40": 36, "40 to 60": 28, "60 to 80": 7, "80 to 100": 3, "100 to 120": 1, "120 to 140": 1, "over 140": 4}, "percent_of_heat_by_branch": {"1": 34, "2": 35, "3": 21, "4": 1, "5": 2, "6": 1, "7 to 24": 6}, "modes_that_carry_the_most_heat": [{"branch": 2, "at": "q = (1/11, 0, 0)", "equivalent_wavevectors": 4, "frequency_cm-1": 18, "speed_km_per_s": 3.1, "lifetime_ps": 180, "percent_of_heat": 5.4}, {"branch": 3, "at": "q = (1/11, 0, 1/5)", "equivalent_wavevectors": 8, "frequency_cm-1": 43, "speed_km_per_s": 4.7, "lifetime_ps": 37, "percent_of_heat": 4.9}, {"branch": 3, "at": "q = (1/11, 0, 0)", "equivalent_wavevectors": 4, "frequency_cm-1": 26, "speed_km_per_s": 4.7, "lifetime_ps": 69, "percent_of_heat": 4.7}, {"branch": 3, "at": "q = (0, 0, 1/5)", "equivalent_wavevectors": 2, "frequency_cm-1": 31, "speed_km_per_s": 4.7, "lifetime_ps": 110, "percent_of_heat": 4.6}, {"branch": 1, "at": "q = (1/11, 0, 1/5)", "equivalent_wavevectors": 8, "frequency_cm-1": 19, "speed_km_per_s": 2.2, "lifetime_ps": 140, "percent_of_heat": 4.0}, {"branch": 1, "at": "q = (1/11, 1/11, 0)", "equivalent_wavevectors": 4, "frequency_cm-1": 18, "speed_km_per_s": 2.2, "lifetime_ps": 220, "percent_of_heat": 3.0}, {"branch": 2, "at": "q = (1/11, 1/11, 1/5)", "equivalent_wavevectors": 8, "frequency_cm-1": 26, "speed_km_per_s": 2.5, "lifetime_ps": 90, "percent_of_heat": 2.9}, {"branch": 1, "at": "q = (0, 0, 1/5)", "equivalent_wavevectors": 2, "frequency_cm-1": 19, "speed_km_per_s": 3.0, "lifetime_ps": 150, "percent_of_heat": 2.5}], "heat_capacity_weighted_anharmonic_linewidth_percent_of_frequency": 1.9, "cubic_forces_at_classical_thermal_displacements_percent_of_harmonic": 18, "four_phonon_percent_of_heat_carrying_phonons_scattering": 9, "tunnelling_percent_of_conductivity": 3}, "structure": {"cell": {"a": 5.424, "c": 10.442}, "sites": [["Cu", "2a", 0, 0, 0], ["Cu", "2c", 0, 0.5, 0.25], ["Al", "2b", 0, 0, 0.5], ["B", "2d", 0, 0.5, 0.75], ["Se", "8g", 0.222, 0.2754, 0.8645]], "relaxed_in": "r²SCAN", "starting_structure": "a calculated one from the Open Quantum Materials Database"}, "ground_state": {"method": "r²SCAN", "program": "dft", "energy_above_hull_meV_per_atom": 35, "magnetic_order": "none"}, "notes_on_the_results": {"notes": ["The conductivity would be 10% higher without four-phonon scattering, and unchanged in the relaxation-time approximation.", "Our own correction for the longest sound waves, which phono3py's mesh samples poorly, gives 17% of the conductivity.", "Tunnelling isn't calculated again for the mean values without four-phonon scattering, with one isotope of each element and in grains, but is held at 0.13 W/(m K).", "By the fitted force constants, the lowest optical mode at Γ is 69 cm⁻¹, moving the atoms mostly perpendicular to c, with 57% of its kinetic energy on Cu (32% on Cu2 and 25% on Cu1) and 40% on Se; and the lowest mode of the waves that double the cell, at q = (1/2, 1/2, 0), is 62 cm⁻¹, with 57% of its kinetic energy on Cu (39% on Cu1 and 19% on Cu2) and 41% on Se.", "A separate calculation of its harmonic spectrum, by frozen waves, found no imaginary mode at its own wavevectors."]}, "run_times": {"this_property": ["Drawing of randomly displaced supercells: 1 s on 4 vCPUs (Intel Xeon).", "r²SCAN single point, 78 runs: from 10 s (32 atoms, 18 k-points) to 24 s (40 atoms, 24 k-points) on 16 vCPUs (AMD EPYC), summing to 19 min.", "r²SCAN single point, 104 runs: from 15 s (24 atoms, 12 k-points) to 51 s (32 atoms, 12 k-points) on 4 vCPUs (AMD EPYC), summing to 51 min.", "r²SCAN DFPT permittivity and Born charges with their ground state (8 atoms, 5×5×5 k-mesh, further k-points of its own for the field's response): 18 s on 16 vCPUs (AMD EPYC).", "phono3py and FourPhonon, phonon Boltzmann transport with three-phonon scattering and randomly sampled four-phonon processes, after a fit of force constants to given forces (8 atoms, 1,210 three-phonon q-points): 2.2 min on 16 vCPUs (Intel Xeon).", "Together these used 9.1 vCPU-hours."]}}